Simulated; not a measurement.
{"formula": "ZrO2", "space_group": "Pca2_1", "property": "a dopant's or impurity's charge states, levels and formation energy", "of": {"defect": "Al on Zr's site"}, "series": ["Guests on Zr's site in ZrO2 (Pca2_1)", "Al on Zr's site in different crystals"], "results": {"r²SCAN": {"method": {"name": "r²SCAN supercell at one k-point, searched from several starting structures in PBEsol, corrected for its size, and set against HSE06's band edges, with the energies of the states that are stable or nearly so from a larger supercell of 192 atoms", "program": "VASP 6.6.1 for the supercells and the alignment of the band edges, and our DFT code for the host's permittivities, gap in HSE06 and competing phases, with our own scripts for the search, the relaxations and the size correction", "known_error": "As it's run here, 23 levels of single acceptors were 0.20 eV from measured ones on average, or 48% of their mean depth, and mostly too deep. It gave no value for 1 more, which may be the harder ones. The tests of the method as it's run here weren't blind: the calculation, and our rules for which values count, were refined after results on those cases had been seen, though nothing was fitted to them. With earlier builds and no larger supercell, a blind test missed our pass mark on 15 acceptors, whose depths were 0.20 eV from measured ones on average (75% of the mean depth), and mostly too large. Formation energies were checked only for 8 interstitial 3d metals in Si, and were 0.43 eV (16%) from measured ones on average, and mostly too low.", "formation_energies": "They are VASP's, all raised by 0.03 eV, which is our DFT code's difference from it on single points at a charge of −1, each with its own elements. That is because VASP's PAW files here are lighter."}, "values": {"host_band_gap_in_HSE06_eV": 5.5, "stable_charges": [1, -1], "further_charges_may_be_stable": true, "transition_levels": [{"charges": "+1/-1", "above_valence_band_eV": 1.22, "below_conduction_band_eV": 4.28}], "formation_energy_with_fermi_level_at_valence_band_top_eV": {"+1": 1.4, "0": 2.71, "-1": 3.84}, "formation_energy_with_fermi_level_in_mid_gap_eV": 1.09, "growth_for_these_energies": {"favours_the_defect": "most", "chemical_potentials_from_elements_at_0_K_eV": {"Al": -6.62, "Zr": -8.99}, "in_equilibrium_with": ["O₂ gas at 1000 K and 1 bar", "solid Al₂O₃ from the Materials Project"]}, "capture_of_a_carrier": {"charge_before": 0, "captures": "electron", "zero_phonon_line_eV": 4.36, "relaxation_energy_eV": 1.24, "mean_phonon_energy_meV": 55, "huang_rhys_factor": 22.5, "classical_barrier_to_nonradiative_capture_eV": 1.96, "emission_peak_if_radiative_eV": 3.12, "emission_width_at_300_K_eV": 0.7}}, "bader_charges": {"method": "Bader's partition of r²SCAN's density in our DFT code, on VASP's structures and spins, in units of e. They are usually much smaller than formal charges.", "by_the_cell's_charge": {"+1": {"guest": 2.6, "atom_that_it_replaces": 2.69, "nearest_neighbours": [{"element": "O", "count": 6, "mean_charge": -1.23, "in_the_perfect_crystal": -1.35}]}, "−1": {"guest": 2.59, "atom_that_it_replaces": 2.69, "nearest_neighbours": [{"element": "O", "count": 6, "mean_charge": -1.43, "in_the_perfect_crystal": -1.35}]}}}, "second_code": {"method": "Our DFT code repeated the stable states in r²SCAN as single points on VASP's structures and spins, with its own PAW files and its own energies of the elements. It then searched each for a lower electronic state, with the spin free and the atoms held. The structures, the band edges, any change in a larger supercell and any hydrogen-like estimate are taken from the first calculation, so those aren't checked.", "levels_above_valence_band": {"(+1/−1)": {"VASP_eV": 1.22, "dft_eV": 1.23, "difference_as_percent_of_the_gap": 0.3}}, "formation_energy_from_the_elements_in_mid_gap": {"VASP_eV": 3.44, "dft_eV": 3.47, "difference_as_percent": 0.8}, "search_by_charge": {"+1": "It found no state more than 0.05 eV lower.", "−1": "It found no state more than 0.05 eV lower."}}, "g0w0": {"method": "Our DFT code ran G₀W₀ from r²SCAN, without spin–orbit coupling, on the host's own cell, with a k-mesh of 3×3×3, and on the defect's closed shells, with the supercell's 96 sites and one k-point. A closed shell's quasiparticle gives the level with the atoms held, and our own code corrects that for the cell's size, taking its charge as a point. VASP's energy of the relaxation that follows is added where an electron leaves, and subtracted where one arrives. A level that takes several electrons at once is the mean of its steps. These levels weren't converged in the cell's size or checked against measurements, and a d or f level can depend strongly on the functional from which G₀W₀ starts.", "host's_gap_eV": 5.74, "levels": {"(+1/−1)": {"r²SCAN's_level_as_percent_of_HSE06's_gap": 22, "no_value_in_G₀W₀": "Some of the charge went to a band."}}}}, "HSE06": {"method": {"name": "HSE06 supercell at one k-point, with the atoms relaxed from where r²SCAN left them after a search in PBEsol, and corrected for its size, with r²SCAN's changes of energy in a larger supercell of 192 atoms", "program": "Our DFT code, after the semilocal runs in VASP 6.6.1, with our own scripts for the search, the relaxations and the size correction", "known_error": "As it's run here, 22 levels of single acceptors were 0.12 eV from measured ones on average, or 29% of their mean depth. It gave no value for 2 more, which may be the harder ones. The tests of the method as it's run here weren't blind: the calculation, and our rules for which values count, were refined after results on those cases had been seen, though nothing was fitted to them."}, "values": {"host_band_gap_eV": 5.53, "stable_charges": [1, -1], "transition_levels": [{"charges": "+1/-1", "above_valence_band_eV": 1.38, "below_conduction_band_eV": 4.15}], "further_charges_may_be_stable": true}}, "DD-RSH-CAM": {"method": {"name": "DD-RSH-CAM supercell at one k-point, with the atoms relaxed from where r²SCAN left them after a search in PBEsol, and corrected for its size, with r²SCAN's changes of energy in a larger supercell of 192 atoms", "program": "Our DFT code, after the semilocal runs in VASP 6.6.1, with our own scripts for the search, the relaxations and the size correction", "known_error": "As it's run here, 20 levels of single acceptors were 0.53 eV from measured ones on average, or 122% of their mean depth, and mostly too deep. We count that as a miss. It gave no value for 4 more, which may be the harder ones. The tests of the method as it's run here weren't blind: the calculation, and our rules for which values count, were refined after results on those cases had been seen, though nothing was fitted to them."}, "values": {"host_band_gap_eV": 6.48, "stable_charges": [1, -1], "transition_levels": [{"charges": "+1/-1", "above_valence_band_eV": 2.09, "below_conduction_band_eV": 4.38}], "further_charges_may_be_stable": true}}}, "formation_energy_from_the_elements_in_mid_gap": {"about": "The guest comes from its element at 0 K, and any atom that it replaces returns to its own, so no compound limits their chemical potentials. The Fermi level is in the middle of HSE06's gap, and each method has its own lowest charge there. The elements have r²SCAN's structures and magnetic orders in each method, but for weak moments and moves worth under 0.05 eV, and any change that r²SCAN found in a larger supercell is added in each. Unless it's noted otherwise, the r²SCAN and rev-vdW-DF2 values are VASP's, shifted by our DFT code's difference from it on single points in r²SCAN. The HSE06 value comes from the same code and supercells as its levels, with no dispersion forces. The rev-vdW-DF2 value comes from single points in VASP on r²SCAN's structures and spins, at each charge within 0.5 eV of the lowest in r²SCAN. HSE06's and rev-vdW-DF2's formation energies haven't been checked against measurements. HSE06's value rests on elemental Zr, and a hybrid is poorly suited to a metal with partly filled d bands.", "r²SCAN": {"program": "VASP, shifted towards our DFT code", "charge": -1, "energy_eV": 3.47}, "HSE06": {"program": "our DFT code", "charge": -1, "energy_eV": 3.54, "by_charge_with_fermi_level_at_valence_band_top_eV": {"+1": 3.55, "−1": 6.31}}, "rev-vdW-DF2": {"program": "VASP, shifted towards our DFT code", "charge": -1, "energy_eV": 3.11}, "agreement": {"on_the_sign": "they agree", "spread_eV": 0.43, "spread_as_percent_of_the_mean_size": 13}}, "explaining_quantities": {"about": "These are for the first supercell, and the charges that came out stable, except those whose energy is only an estimate. Each functional relaxes from the last one's structure, and stops once it's predicted to gain under 8 meV more (16 in r²SCAN, after its first step), so distances may be a few hundredths of an Å off its own minimum, or still the last one's. One k-point can split bonds that should be equal, by as much as 6% for a soft centre in a narrow gap, and so a splitting of that size doesn't show a real distortion. A guest's move off its site may be false too. Orbitals are Kohn–Sham ones at the supercell's one k-point, which misses the band edges, and count from that functional's own valence-band top with no correction for the cell's charge, so they aren't transition levels. The nearest atoms needn't all be bonded.", "host_band_edges_on_r²SCAN's_structure_with_the_mean_potentials_aligned": {"r²SCAN": {"valence_band_top_eV": 0.0, "conduction_band_bottom_eV": 4.39}, "HSE06": {"valence_band_top_eV": -0.73, "conduction_band_bottom_eV": 4.77}}, "host_static_permittivity_in_r²SCAN_principal_values": [21.9, 27.6, 28.1], "r²SCAN": {"moments_and_shares": "within VASP's atomic spheres", "nearest_atoms_of_the_replaced_atom_Å": {"O": [2.04, 2.13, 2.14, 2.16, 2.16, 2.26, 2.26]}, "by_charge": {"+1": {"nearest_atoms_Å": {"O": [1.83, 1.87, 1.87, 1.93, 1.99, 2.23, 2.73]}, "guest_off_its_site_Å": 0.45, "largest_move_of_a_host_atom_Å": 0.99, "the_cell's_moment_μB": 0, "highest_filled_orbital": {"eV": -0.05, "percent_on_the_guest": 0}, "lowest_empty_orbital": {"eV": 3.55, "percent_on_the_guest": 0}}, "-1": {"no_atom_moved_in_this_functional": true, "nearest_atoms_Å": {"O": [1.92, 1.92, 1.99, 2.01, 2.06, 2.15, 2.84]}, "guest_off_its_site_Å": 0.26, "largest_move_of_a_host_atom_Å": 0.32, "the_cell's_moment_μB": 0, "highest_filled_orbital": {"eV": 0.01, "percent_on_the_guest": 0}, "lowest_empty_orbital": {"eV": 4.44, "percent_on_the_guest": 0}}}}, "HSE06": {"moments_and_shares": "Hirshfeld's and Voronoi's, in our DFT code", "nearest_atoms_of_the_replaced_atom_Å": {"O": [2.04, 2.13, 2.13, 2.15, 2.16, 2.26, 2.29]}, "by_charge": {"+1": {"nearest_atoms_Å": {"O": [1.86, 1.88, 1.93, 2.0, 2.24, 2.81]}, "guest_off_its_site_Å": 0.47, "largest_move_of_a_host_atom_Å": 1.03, "the_cell's_moment_μB": 0, "highest_filled_orbital": {"eV": -0.06, "percent_on_the_guest": 0}, "lowest_empty_orbital": {"eV": 5.29, "percent_on_the_guest": 1}}, "-1": {"nearest_atoms_Å": {"O": [1.91, 1.92, 1.99, 2.01, 2.05, 2.14, 2.88]}, "guest_off_its_site_Å": 0.26, "largest_move_of_a_host_atom_Å": 0.34, "the_cell's_moment_μB": 0, "highest_filled_orbital": {"eV": -0.04, "percent_on_the_guest": 0}, "lowest_empty_orbital": {"eV": 5.58, "percent_on_the_guest": 0}}}}, "DD-RSH-CAM": {"moments_and_shares": "Hirshfeld's and Voronoi's, in our DFT code", "nearest_atoms_of_the_replaced_atom_Å": {"O": [2.04, 2.12, 2.12, 2.13, 2.17, 2.26, 2.32]}, "by_charge": {"+1": {"nearest_atoms_Å": {"O": [1.82, 1.85, 1.87, 1.91, 1.98, 2.27, 2.86]}, "guest_off_its_site_Å": 0.48, "largest_move_of_a_host_atom_Å": 1.08, "the_cell's_moment_μB": 0, "highest_filled_orbital": {"eV": -0.05, "percent_on_the_guest": 0}, "lowest_empty_orbital": {"eV": 6.39, "percent_on_the_guest": 1}}, "-1": {"nearest_atoms_Å": {"O": [1.89, 1.92, 1.99, 2.01, 2.02, 2.15, 2.94]}, "guest_off_its_site_Å": 0.25, "largest_move_of_a_host_atom_Å": 0.37, "the_cell's_moment_μB": 0, "highest_filled_orbital": {"eV": -0.03, "percent_on_the_guest": 0}, "lowest_empty_orbital": {"eV": 6.55, "percent_on_the_guest": 0}}}}}, "structure": {"host": {"relaxed_in": "r²SCAN", "relaxed_by": "our DFT code", "cell": {"a": 5.286, "b": 5.072, "c": 5.097}, "sites": [["Zr", "4a", 0.0306, 0.2335, 0], ["O", "4a", 0.1342, 0.4323, 0.3583], ["O", "4a", 0.2294, 0.9637, 0.7512]], "starting_structure": "a calculated one from the Materials Project"}, "defect_in_r²SCAN": {"supercell_vectors_Å": [[10.572, 0.0, 0.0], [5.286, -10.144, 0.0], [5.286, 0.0, -10.195]], "the_16_nearest_atoms_from_the_guest_by_charge_Å": {"+1": [["O", -1.45, -0.76, 0.82], ["O", 1.13, -1.13, 0.97], ["O", -0.17, 1.49, -1.12], ["O", 0.39, 1.18, 1.47], ["O", 0.79, -1.05, -1.5], ["O", 1.34, 1.38, -1.13], ["O", -1.92, -0.9, -1.71], ["Zr", -0.5, -2.14, 2.2], ["Zr", 2.16, 0.25, 2.24], ["O", -2.21, 1.9, 1.39], ["Zr", 2.45, -2.15, -0.34], ["O", -1.06, -3.16, -1.05], ["Zr", -0.52, -2.1, -2.84], ["Zr", -2.84, -2.13, -0.36], ["Zr", 2.1, 0.18, -2.93], ["Zr", -0.48, 2.9, 2.21]], "-1": [["O", 0.4, 0.91, 1.64], ["O", -1.01, 1.4, -0.83], ["O", 1.57, 0.89, -0.83], ["O", -1.43, -1.04, 0.96], ["O", 0.73, -1.37, -1.35], ["O", 1.13, -1.44, 1.13], ["O", -1.95, -1.33, -1.58], ["Zr", 2.17, -0.11, 2.39], ["O", -2.25, 1.6, 1.71], ["Zr", 2.09, -0.12, -2.65], ["Zr", -0.46, -2.44, 2.31], ["Zr", 2.43, -2.48, -0.15], ["Zr", -0.45, 2.58, 2.41], ["Zr", 2.46, 2.57, -0.15], ["O", 0.38, 0.89, -3.48], ["Zr", -0.49, -2.47, -2.66]]}}}, "notes": {"on all the methods": ["Charges from +1 to −1 were calculated, in a supercell of 96 atoms whose images lie 10.6 Å apart. There, at one mean-value k-point, away from Γ, VASP relaxed 47 defect structures with PBEsol, and then, with r²SCAN, the best at each charge that the defect held. A relaxation stops, often at its first step in the second functional, once it is predicted to gain under 4 meV more in the first or 8 meV in the second (16 after its first step), and that gain is counted. One that runs out of steps may have up to 50 meV left. The size correction (after Kumagai and Oba) uses a static permittivity of 22 to 28 by axis. Of the structures in PBEsol, 20 began from random distortions, at charges of +1, 0 and −1, and eleven of these came to no usable end. Where PBEsol left other forms near the best there, the lowest few were relaxed in r²SCAN too. That stage found no clearly lower state that is counted.", "This Al has no valence electron left to give once the defect's charge is −1, so at +1 the further holes are on the host's atoms.", "Only the nearest neighbours are listed, so longer bonds may be left out.", "Every value leaves out spin–orbit coupling, which in r²SCAN hardly changes the host's gap.", "The host was relaxed with its symmetry kept. On a coarser k-mesh that both codes took, VASP's gap with the supercell's PAW files differs from our DFT code's in HSE06 by +0.004 eV (+0.1%), and in DD-RSH-CAM by +0.013 eV (+0.2%).", "DD-RSH-CAM's share of exact exchange comes from the electronic permittivity in r²SCAN, and wasn't made self-consistent. Fitted to the screening in the random-phase approximation on r²SCAN's bands, its inverse range is 1.49 Å⁻¹.", "The search can still miss a lower structure. In 91 settled defects of a random sample, twelve further random starting structures at each charge that they held lowered the least energy at some Fermi level by over 0.1 eV in 11, in r²SCAN's first supercell. The median of those falls was 0.4 eV (17% of the gap), and the largest 1.9 eV. Counting unstable charges too, 27 of 424 states fell by over 0.1 eV. This record's values include no such further random structures.", "To scale any error here, 0.1 eV is 1.8% of this crystal's gap in HSE06. The tests and other runs of ours that the methods' notes cite mostly used earlier builds of the programs."], "on r²SCAN": ["Aligned by the mean electrostatic potential, HSE06's valence-band top lies 0.73 eV below r²SCAN's, and its conduction-band bottom 0.38 eV above r²SCAN's, whose gap is 4.39 eV with the supercell's settings. Unless it is said below, a deep level stays put while those edges move, so its depth changes by that edge's shift.", "With r²SCAN, VASP also relaxed the states that are stable or nearly so in a larger supercell, of 192 atoms whose images lie 14.4 Å apart, and corrected them likewise. That changed their energies by 0.00 eV at +1, +0.02 eV at 0 and +0.02 eV at −1. The results include those changes, while the structures and the relaxation that follows a capture are the first cell's. Any other charge takes the change of the nearest one that was repeated. Counting from the valence-band top, the first cell alone gave (+1/−1) at 1.20 eV.", "The level (+1/−1) takes more than one electron at once, but there the charge 0 lies 0.09 eV higher, so near that a negative U isn't shown.", "At a charge of −1, it has 6 O at 1.92 to 2.15 Å, where Zr had 7 O at 2.04 to 2.27 Å (of which 1 O is now 2.84 Å away), and lies 0.3 Å off the site. At a charge of +1, it has 6 O at 1.83 to 2.23 Å, where Zr had 7 O at 2.04 to 2.27 Å (of which 1 O is now 2.73 Å away), and lies 0.5 Å off the site, and one O atom has moved 1.0 Å off its site, and two O have formed a bond of 1.52 Å.", "At a charge of 0 the defect can capture an electron from the conduction-band bottom, which frees 4.36 eV. The atoms then move, by 2.1 amu^½ Å in mass-weighted distance, and give 1.24 eV to phonons, so the emission peaks at 3.12 eV. Of that relaxation, 0.32 eV is the correction for the cell's size, mostly for the ions' polarisation beyond it. The motion and its forces are only those within the cell. By the forces that set off that motion, the phonons' mean energy is 55 meV, and so the Huang–Rhys factor is 22. That makes the band 0.62 eV wide at half its height in the cold, and 0.70 eV at 300 K. The two states' parabolas cross 2.0 eV up, which is the classical barrier to capture without light. Any error in HSE06's gap passes into these energies. This capture is at the level (0/−1), 1.13 eV above the valence-band top and 4.36 eV below the conduction-band bottom. That isn't among the levels above, since the state at a charge of 0 misses being stable by 0.09 eV where it comes nearest. In that state, with one unpaired electron and 60% of the atoms' spin on one O, it has 6 O at 1.92 to 2.01 Å, where Zr had 7 O at 2.04 to 2.27 Å (of which 1 O is now 2.83 Å away), and lies 0.3 Å off the site. Stiff modes rule the phonons' mean energy, so the Huang–Rhys factor is a lower bound. The electron is taken from its band's edge, though by this method it first traps itself in this crystal, by perhaps 0.28 eV, which would lower the zero-phonon line by as much. In our tests of an earlier version of this method in GaN, emission peaks were 0.15 to 0.9 eV too low, or 4 to 26% of its gap.", "O₂ is taken as no richer than at 1000 K and 1 bar, and all else is at 0 K. With the Fermi level less than 1.66 eV below the conduction-band bottom its energy is below zero, so it would form until it had pushed the Fermi level back.", "HSE06 often makes so wide a gap too narrow, by a few tenths of an eV or, in the widest, by over 2 eV, so levels may lie further from one edge or both than is given, and one just inside the true gap may be missed. The edges' error also passes into the formation energies of charged states, and of those with a shallow or localised carrier.", "The chemical potentials rest on energies at 0 K in r²SCAN, by our DFT code, of the elements, the host and any competing phases, each relaxed within its symmetry and searched for lower magnetic states in small cells. Those phases were picked from lists of known and predicted crystals by earlier calculations and learned potentials' estimates, so one may have been missed. Unmeasured cells that seem to be only the host with a little of the guest weren't counted.", "Between the charges +1 and −1 this Al's Bader charge changes by only 0.01 e, so the carriers that make that difference probably lie mostly on the host's atoms."], "on HSE06": ["Our DFT code then relaxed the perfect cell and three of the defect's structures in HSE06, on the same lattice. The perfect cell's atoms moved by up to 0.02 Å, which gained 0.05 eV, and the defect's structures were given the same moves beforehand. The valence-band top and the gap of 5.53 eV are HSE06's by our DFT code for the crystal's own cell, whose atoms were relaxed likewise, but on a k-mesh and with its symmetry kept. That widened the gap by 0.03 eV.", "At each structure's end our DFT code searched for a lower electronic state, with the net spin free. The atoms were held in that search, so it can miss a state that is lower only once they have moved. For the states that count it found none more than 0.03 eV lower.", "With r²SCAN, VASP also relaxed the states that are stable or nearly so in a larger supercell, of 192 atoms whose images lie 14.4 Å apart, and corrected them likewise. That changed their energies by 0.00 eV at +1, +0.02 eV at 0 and +0.02 eV at −1. HSE06 wasn't run in that cell, and its energies at those charges are given the same changes. Any other charge takes the change of the nearest one that was repeated.", "As the Fermi level rises through the gap, the defect's charge goes from +1 to −1. (+1/−1) lies 1.38 eV above the valence-band top and 4.15 eV below the conduction-band bottom. It takes more than one electron at once (negative U), and there the charge 0 lies 0.31 eV higher.", "Counting from the valence-band top, the study from r²SCAN's energies, in HSE06's gap of 5.50 eV on r²SCAN's structure, has (+1/−1) at 1.22 eV.", "At a charge of −1, it has 6 O at 1.91 to 2.14 Å, where Zr had 7 O at 2.04 to 2.29 Å (of which 1 O is now 2.88 Å away), and lies 0.3 Å off the site.", "The defect's own relaxation in HSE06 gained 0.05 eV at +1, 0.06 eV at 0 and 0.01 eV at −1.", "The following capture's numbers are only for information, and aren't settled, since one of its two states isn't counted as stable. At a charge of 0 the defect can capture an electron from the conduction-band bottom, which frees 4.46 eV. The atoms then move, by 2.8 amu^½ Å in mass-weighted distance, and give 1.53 eV to phonons, so the emission peaks at 2.93 eV. Of that relaxation, 0.34 eV is the correction for the cell's size, mostly for the ions' polarisation beyond it. The motion and its forces are only those within the cell. By the forces that set off that motion, the phonons' mean energy is 53 meV, and so the Huang–Rhys factor is 29. That makes the band 0.67 eV wide at half its height in the cold, and 0.76 eV at 300 K. The two states' parabolas cross 1.4 eV up, which is the classical barrier to capture without light. Any error in HSE06's gap passes into these energies. This capture is at the level (0/−1), 1.07 eV above the valence-band top and 4.46 eV below the conduction-band bottom. That isn't among the levels above, since the state at a charge of 0 misses being stable by 0.31 eV where it comes nearest. In that state, with one unpaired electron and 76% of the atoms' spin on one O, it has 6 O at 1.92 to 1.99 Å, where Zr had 7 O at 2.04 to 2.29 Å (of which 1 O is now 2.91 Å away), and lies 0.4 Å off the site.", "HSE06 often makes so wide a gap too narrow, by a few tenths of an eV or, in the widest, by over 2 eV, so levels may lie further from one edge or both than is given, and one just inside the true gap may be missed.", "The search didn't go past a charge of +1, at which two O are bonded to each other. Such a state can often take a further hole, so a higher charge may be stable."], "on DD-RSH-CAM": ["Our DFT code then relaxed the perfect cell and three of the defect's structures in DD-RSH-CAM, on the same lattice. The perfect cell's atoms moved by up to 0.06 Å, which gained 0.20 eV, and the defect's structures were given the same moves beforehand. The valence-band top and the gap of 6.48 eV are DD-RSH-CAM's by our DFT code for the crystal's own cell, whose atoms were relaxed likewise, but on a k-mesh and with its symmetry kept. That widened the gap by 0.08 eV. DD-RSH-CAM's share of exact exchange falls from 100% at short range to 20% at long range, which is the inverse of the crystal's electronic permittivity, and is half way between at 0.3 Å. Where a band edge is made of d levels whose shell isn't full, DD-RSH-CAM's gap can be far too wide: by 1 to 3 eV in the monoxides from MnO to NiO (Liu et al., 2020, J. Phys.: Condens. Matter 32, 015502). In our tests it is 0.7 eV too wide in TiO₂, whose shell is empty, and in LiCoO₂, whose cobalt has no moment, it is 6.5 eV where HSE06 gives 4.2.", "At each structure's end our DFT code searched for a lower electronic state, with the net spin free. The atoms were held in that search, so it can miss a state that is lower only once they have moved. For the states that count it found none more than 0.03 eV lower.", "With r²SCAN, VASP also relaxed the states that are stable or nearly so in a larger supercell, of 192 atoms whose images lie 14.4 Å apart, and corrected them likewise. That changed their energies by 0.00 eV at +1, +0.02 eV at 0 and +0.02 eV at −1. DD-RSH-CAM wasn't run in that cell, and its energies at those charges are given the same changes. Any other charge takes the change of the nearest one that was repeated.", "As the Fermi level rises through the gap, the defect's charge goes from +1 to −1. (+1/−1) lies 2.09 eV above the valence-band top and 4.38 eV below the conduction-band bottom. It takes more than one electron at once (negative U), and there the charge 0 lies 0.16 eV higher.", "Counting from the valence-band top, the study from r²SCAN's energies, in HSE06's gap of 5.5 eV, has (+1/−1) at 1.22 eV. That puts (+1/−1) 4.28 eV below HSE06's conduction-band bottom.", "At a charge of −1, it has 6 O at 1.89 to 2.15 Å, where Zr had 7 O at 2.03 to 2.33 Å (of which 1 O is now 2.94 Å away), and lies 0.3 Å off the site. At a charge of +1, it has 6 O at 1.82 to 2.27 Å, where Zr had 7 O at 2.03 to 2.33 Å (of which 1 O is now 2.86 Å away), and lies 0.5 Å off the site, and one O atom has moved 1.1 Å off its site, and two O have formed a bond of 1.45 Å.", "The defect's own relaxation in DD-RSH-CAM gained 0.12 eV at +1, 0.15 eV at 0 and 0.04 eV at −1.", "The following capture's numbers are only for information, and aren't settled, since one of its two states isn't counted as stable. At a charge of 0 the defect can capture an electron from the conduction-band bottom, which frees 4.55 eV. The atoms then move, by 3.0 amu^½ Å in mass-weighted distance, and give 1.65 eV to phonons, so the emission peaks at 2.89 eV. Of that relaxation, 0.34 eV is the correction for the cell's size, mostly for the ions' polarisation beyond it. The motion and its forces are only those within the cell. By the forces that set off that motion, the phonons' mean energy is 52 meV, and so the Huang–Rhys factor is 32. That makes the band 0.69 eV wide at half its height in the cold, and 0.79 eV at 300 K. The two states' parabolas cross 1.3 eV up, which is the classical barrier to capture without light. Any error in DD-RSH-CAM's gap passes into these energies. This capture is at the level (0/−1), 1.93 eV above the valence-band top and 4.55 eV below the conduction-band bottom. That isn't among the levels above, since the state at a charge of 0 misses being stable by 0.16 eV where it comes nearest. In that state, with one unpaired electron and 84% of the atoms' spin on one O, it has 6 O at 1.90 to 2.00 Å, where Zr had 7 O at 2.03 to 2.33 Å (of which 1 O is now 2.96 Å away), and lies 0.4 Å off the site.", "The search didn't go past a charge of +1, at which two O are bonded to each other. Such a state can often take a further hole, so a higher charge may be stable."]}, "run_times": ["HSE06 single point, with a search for lower states, in our DFT code, 2 runs (96 atoms): 15 to 16 s each on one H200.", "HSE06 relaxation, with a search for lower states, in our DFT code, 4 runs (96 atoms): 14 to 37 s each on one H200.", "HSE06 band edges of the host in our DFT code (12 atoms): 16 s on 16 vCPUs (AMD EPYC).", "HSE06 relaxation of the host's own cell in our DFT code (12 atoms): 37 s on 8 vCPUs (AMD EPYC).", "HSE06 band edges of the host in our DFT code (12 atoms): 73 s on 8 vCPUs (Intel Xeon).", "DD-RSH-CAM single point, with a search for lower states, in our DFT code, 2 runs (96 atoms): 16 to 26 s each on one H200.", "DD-RSH-CAM relaxation, with a search for lower states, in our DFT code, 4 runs (96 atoms): 19 to 54 s each on one H200.", "DD-RSH-CAM band edges of the host in our DFT code (12 atoms): 26 s on 16 vCPUs (AMD EPYC).", "DD-RSH-CAM relaxation of the host's own cell in our DFT code (12 atoms): 79 s on 8 vCPUs (AMD EPYC).", "DD-RSH-CAM band edges of the host in our DFT code (12 atoms): 36 s on 8 vCPUs (AMD EPYC).", "HSE06 single point of a reference in our DFT code, 2 runs (1 to 2 atoms): 11 to 41 s each on 8 vCPUs (AMD EPYC).", "r²SCAN single point, with a search for lower states, in our DFT code, 3 runs (96 atoms): 101 to 220 s each on 8 vCPUs (AMD EPYC, Intel Xeon).", "r²SCAN single point of a reference in our DFT code, 2 runs (1 to 2 atoms): 3 to 8 s each on 8 vCPUs (AMD EPYC).", "G₀W₀ of the host in our DFT code (12 atoms): 18 s on 16 vCPUs (AMD EPYC).", "G₀W₀ of a doped supercell in our DFT code, 2 runs (96 atoms): 96 to 113 s each on 16 vCPUs (AMD EPYC)."]}